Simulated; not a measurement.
{"formula": "PbGa2ZrCl8", "space_group": "P2/m", "property": "Bader charges", "method": {"name": "r²SCAN+rVV10, with Bader's analysis of the density", "program": "our DFT code", "known_error": "In our tests on over 100 crystals, our DFT code's and VASP's mean charges of an element differed by 0.01 e in the median, and by about 0.3 e at most, in perchlorates, where our DFT code's match a calculation with all the electrons."}, "notes": ["A Bader charge is not an oxidation state: in a salt it's usually smaller, and in an alloy it also counts how the atoms share the space.", "Our own script averages the atoms' charges, and gives any maximum of the density on a bond between two like atoms of a non-metal or metalloid to those atoms.", "The values leave out spin–orbit coupling.", "The remaining notes are on the crystal's structure and ground state.", "The gap of a halide in r²SCAN+rVV10 is typically 25 to 35% too narrow, by our tests."], "structure": {"cell": {"a": 6.732, "b": 8.212, "c": 6.426, "beta": 93.48}, "sites": [["Pb", "1a", 0, 0, 0], ["Ga", "2l", 0.5, 0.247, 0.5], ["Zr", "1b", 0, 0.5, 0], ["Cl", "2m", 0.2528, 0, 0.3731], ["Cl", "2n", 0.1857, 0.5, 0.334], ["Cl", "4o", 0.227, 0.2824, 0.8764]], "relaxed_in": "r²SCAN+rVV10", "starting_structure": "a calculated one from the Alexandria database"}, "values": {"mean_charges_e": {"Pb": 1.36, "Ga": 0.78, "Zr": 2.43, "Cl": -0.67}, "mean_basin_volumes_Å3": {"Pb": 24.9, "Ga": 24.3, "Zr": 11.8, "Cl": 32.5}}, "ground_state": {"method": "r²SCAN+rVV10", "program": "our DFT code", "energy_above_hull_meV_per_atom": 100, "magnetic_order": "none"}, "notes_on_the_results": {"notes": ["The basins leave out 3% of the cell, where the density is under 0.001 electrons per bohr³."]}, "run_times": {"this_property": ["Our DFT code, r²SCAN+rVV10 single point with Bader charges (12 atoms, 108 k-points): 6 s on 16 vCPUs (AMD EPYC)."]}}